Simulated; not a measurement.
{"material": "amorphous As₂₉Se₃₈Te₃₃", "family": "selector and phase-change alloys", "design": {"base": "As", "second": "Se", "second_percent": 38, "third": "Te", "third_percent": 33, "fourth": null, "fourth_percent": 0}, "nominal_atomic_percent": {"As": 29.0, "Se": 38.0, "Te": 33.0}, "method": "One cell of this glass, which learned potentials quenched from the melt and DFT then relaxed. One cell's values scatter about the glass's. The melts were cooled under a load, which was chosen to bring six trial glasses near their measured densities. So fast a quench leaves more disorder than a real glass has, and the composition may really crystallise or unmix. VASP then calculated the cells in r²SCAN+rVV10 at one k-point, without spin. A cell counts as relaxed if no force is over 0.15 eV/Å. A learned potential proposes how the ions follow a strain or a field, and directions in which it slides are pinned. That can leave one cell's modulus a fifth too high. The moduli are Voigt's averages, an upper bound. Neighbours are counted within 0.4 Å of the sum of their covalent radii but not across four-membered rings, and their means are over the atoms. The mean bond length averages each kind of bond's median. The formation energy is from the elements' crystals and molecules, whose runs had their own cutoff and k-meshes, with no correction. The electrons' responses are plain r²SCAN's. The spectrum is of independent electrons on a finer mesh, with the empty bands raised by HSE06's shift. Tauc's line is fitted where α is 100,000 to 400,000 per cm. The index is at 1550 nm, from that spectrum alone. The index leaves out the defects' absorption, below the Tauc gap or under 0.25 eV in r²SCAN. A nearly gapless cell's index can be a fifth from the others'.", "check_against_measurements": {"summary": "Against measurements on chalcogenide films and glasses, this method's mean error, and its root-mean-square error in a change, were: density 3% low and 4% (32 cases, and 1 with no value); Young's modulus 14% low and 20% (32 cases); index 7% high and 11% (18 cases); dielectric constant κ 4% high and 24% (8 cases, and 2 with no value); Tauc gap 22% low and 29% (27 cases). Over amorphous materials of all sorts, they were 1% high and 2% for 50 bond lengths, and 1% high and 13% for 53 coordination numbers. Between like materials the Tauc gap did no better than predicting no change. There were too few cases to judge dielectric constant κ. No formation energy or thermal conductivity was compared.", "properties": {"density": {"bar": "met", "least_change_taken_as_resolved": "10%"}, "Young's modulus": {"bar": "missed, with an error in a change of 20%, against a bar of 13% and 44% for predicting no change", "least_change_taken_as_resolved": "22%"}, "refractive index": {"bar": "missed, with an error in a change of 11%, against a bar of 3.5% and 22% for predicting no change", "least_change_taken_as_resolved": "13%"}, "mean bond length": {"bar": "missed, with an error in a change of 2.7% among films, against a bar of 2% and 22% for predicting no change", "least_change_taken_as_resolved": "4%"}, "mean coordination number": {"bar": "missed, with an error in a change of 13% (15% among films), against a bar of 10% and 69% for predicting no change", "least_change_taken_as_resolved": "17%"}}, "failed": {"Tauc gap, between like materials": "an error in a change of 29%, against a bar of 9% and 24% for predicting no change"}}, "atoms_in_the_cell": {"As": 28, "Se": 37, "Te": 32}, "density_g_per_cm3": 4.992, "youngs_modulus_gpa": 14.608, "mean_coordination": 2.351, "mean_bond_length_angstrom": 2.551, "formation_energy_ev_per_atom": 0.039, "refractive_index": 3.556, "tauc_gap_ev": 1.018, "bulk_modulus_gpa": 14.401, "shear_modulus_gpa": 5.488, "hse06_gap_between_levels_at_gamma_ev": 0.43, "failures": ["It gave no response to a field. Its gap in r²SCAN is under 0.25 eV, which is too narrow for a finite field."], "structure_from_the_learned_potential": {"cubic_cell_side_angstrom": 14.482, "positions_angstrom": {"As": [[7.074, 14.2, 0.988], [2.035, 9.376, 0.67], [13.333, 14.214, 12.654], [3.437, 8.199, 7.514], [8.125, 13.607, 11.737], [12.094, 6.315, 4.345], [3.673, 7.775, 12.22], [8.359, 9.138, 10.732], [9.991, 6.705, 13.246], [9.346, 14.458, 6.295], [12.247, 12.467, 5.208], [14.299, 12.623, 8.338], [9.829, 8.522, 5.154], [8.77, 2.164, 3.454], [4.775, 2.95, 2.511], [9.407, 11.047, 13.623], [13.005, 10.796, 3.522], [0.082, 11.787, 10.666], [13.993, 1.186, 8.765], [0.039, 6.795, 12.349], [0.994, 3.196, 9.267], [2.178, 5.178, 6.897], [5.715, 1.944, 8.929], [11.58, 11.826, 1.74], [3.098, 0.416, 0.757], [1.677, 0.779, 2.79], [4.258, 5.277, 9.304], [8.118, 11.253, 7.663]], "Se": [[12.915, 7.643, 10.796], [3.027, 9.381, 2.906], [8.954, 14.278, 3.883], [7.018, 10.912, 9.805], [5.08, 7.533, 9.189], [4.236, 2.197, 7.045], [3.753, 2.689, 0.332], [8.355, 2.192, 6.662], [6.395, 4.265, 9.014], [10.541, 4.629, 5.182], [13.441, 11.605, 0.114], [0.31, 5.0, 5.281], [3.918, 6.48, 5.852], [10.47, 7.57, 3.044], [2.912, 11.462, 14.22], [7.213, 5.401, 2.054], [12.022, 7.968, 6.103], [9.816, 8.563, 8.821], [6.829, 2.411, 4.871], [1.428, 8.667, 11.83], [3.564, 7.601, 0.118], [1.422, 7.015, 8.291], [4.878, 5.35, 2.66], [7.168, 10.48, 13.524], [7.422, 13.519, 7.447], [7.812, 2.002, 1.288], [1.618, 11.577, 7.148], [12.255, 12.905, 10.998], [14.471, 1.823, 1.433], [2.763, 2.687, 3.821], [4.892, 14.198, 2.213], [1.013, 13.837, 11.606], [12.784, 1.95, 11.686], [10.344, 9.886, 1.004], [10.351, 10.218, 11.579], [4.005, 1.833, 10.599], [8.999, 0.891, 10.404]], "Te": [[6.047, 10.069, 6.36], [13.31, 7.592, 0.141], [2.823, 10.914, 9.572], [13.535, 4.804, 8.366], [0.559, 3.169, 11.866], [3.066, 14.299, 7.173], [7.576, 6.176, 12.29], [7.014, 3.406, 12.74], [8.457, 5.954, 5.96], [5.23, 12.081, 4.751], [10.162, 4.607, 0.345], [9.983, 11.335, 4.568], [1.425, 5.651, 3.074], [12.221, 1.923, 5.103], [0.467, 12.072, 2.115], [6.077, 11.072, 2.257], [11.811, 2.625, 8.131], [7.052, 8.729, 3.304], [9.865, 13.7, 13.77], [9.65, 2.591, 12.332], [12.255, 11.211, 7.52], [0.292, 1.003, 6.196], [3.643, 5.075, 11.889], [6.107, 0.305, 13.048], [0.976, 8.28, 3.887], [12.91, 5.074, 1.066], [11.414, 5.61, 11.263], [9.586, 6.047, 8.614], [7.279, 7.583, 0.697], [12.347, 0.801, 2.443], [3.87, 13.657, 9.926], [4.328, 11.027, 12.143]]}}, "structure_relaxed_by_dft": {"cubic_cell_side_angstrom": 14.467, "positions_angstrom": {"As": [[7.176, 14.262, 1.171], [1.981, 9.519, 0.354], [13.226, 13.96, 12.943], [3.385, 7.55, 6.929], [8.215, 13.502, 12.015], [12.237, 6.938, 4.248], [3.709, 7.758, 11.973], [8.133, 9.545, 10.84], [10.123, 6.762, 13.069], [9.089, 0.013, 6.33], [11.779, 12.47, 5.343], [14.218, 12.307, 8.269], [9.523, 8.844, 4.692], [8.782, 2.473, 3.544], [5.023, 3.003, 2.322], [9.743, 11.03, 14.059], [13.178, 10.862, 4.094], [14.002, 11.778, 10.717], [13.949, 0.967, 8.965], [0.082, 6.83, 11.701], [0.989, 2.908, 9.571], [1.704, 4.641, 6.508], [5.678, 1.562, 8.956], [12.393, 12.129, 2.006], [3.211, 0.385, 0.954], [1.901, 0.985, 3.013], [3.942, 4.884, 9.254], [8.087, 11.408, 7.55]], "Se": [[12.767, 7.825, 10.441], [2.711, 9.481, 2.677], [9.139, 0.102, 3.885], [7.149, 11.535, 9.795], [4.726, 7.117, 8.919], [4.194, 1.951, 7.058], [3.775, 2.622, 0.295], [8.314, 2.281, 6.692], [6.141, 3.936, 8.958], [11.084, 5.046, 5.481], [0.289, 12.446, 1.39], [0.123, 4.593, 4.615], [3.76, 5.575, 5.573], [10.487, 7.733, 2.798], [3.214, 11.562, 14.22], [7.456, 5.564, 1.818], [11.923, 8.566, 5.922], [9.605, 8.786, 8.813], [6.78, 2.54, 4.922], [1.56, 8.717, 11.349], [3.532, 7.75, 14.396], [1.142, 6.752, 7.558], [5.103, 5.39, 2.23], [6.878, 10.523, 13.311], [6.975, 13.35, 6.653], [7.981, 2.11, 1.308], [0.697, 10.227, 7.505], [12.036, 13.164, 10.987], [0.112, 1.995, 1.768], [3.11, 2.858, 3.855], [5.034, 14.28, 2.462], [0.851, 13.587, 11.693], [12.874, 1.897, 12.718], [12.041, 10.499, 0.284], [10.253, 10.24, 11.817], [3.95, 1.327, 10.612], [8.862, 0.713, 10.44]], "Te": [[6.462, 9.526, 6.574], [13.439, 7.446, 14.091], [3.131, 10.592, 8.248], [13.62, 4.61, 8.646], [0.685, 2.922, 12.188], [2.97, 14.19, 7.003], [7.627, 6.272, 12.166], [7.101, 3.491, 12.682], [8.696, 5.919, 5.854], [4.511, 11.007, 5.387], [10.336, 4.595, 0.075], [9.691, 11.458, 4.116], [1.33, 5.746, 2.72], [12.107, 2.036, 5.479], [0.755, 12.567, 3.916], [5.854, 11.167, 2.779], [11.781, 2.48, 8.696], [7.021, 8.708, 3.226], [9.988, 13.717, 14.009], [9.664, 2.625, 12.168], [11.741, 11.559, 7.825], [0.191, 1.01, 6.35], [3.56, 5.059, 11.873], [6.205, 0.332, 13.241], [0.599, 8.306, 3.579], [13.076, 5.114, 0.979], [11.46, 5.7, 11.038], [8.57, 6.433, 8.536], [7.292, 7.803, 0.501], [12.433, 1.085, 2.857], [3.543, 13.324, 9.609], [4.584, 10.884, 12.226]]}}, "run_times": ["melt and quench on a learned NEP in LAMMPS, and an anneal on PET-MAD-S 1.6, 6 runs (97 to 103 atoms): 1,449 to 1,577 s each on 4 vCPUs (AMD EPYC).", "r²SCAN+rVV10 relaxation in VASP, 6 runs (97 to 103 atoms): 755 to 2,921 s each on 16 vCPUs (AMD EPYC, Intel Xeon).", "r²SCAN response to a field in VASP, with no result, 2 runs: 61 to 77 s each on 16 vCPUs (AMD EPYC, Intel Xeon).", "r²SCAN+rVV10 elastic constants in VASP, 6 runs (97 to 103 atoms): 700 to 1,772 s each on 16 vCPUs (AMD EPYC, Intel Xeon).", "HSE06 levels in VASP, 4 runs (97 to 103 atoms): 189 to 343 s each on 16 vCPUs (AMD EPYC).", "r²SCAN optical spectrum in VASP, 4 runs (97 to 103 atoms): 361 to 1,058 s each on 16 vCPUs (AMD EPYC, Intel Xeon).", "r²SCAN response to a field in VASP, 2 runs (103 atoms): 3,994 to 15,721 s each on 16 vCPUs (AMD EPYC).", "r²SCAN+rVV10 force constants in VASP (103 atoms): 855 s on 16 vCPUs (AMD EPYC)."]}